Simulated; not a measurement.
{"series": "on several surfaces: first WF₆ dissociates at its bond to F; and in this step the fragment gives F to the face", "what_changes": "the surface", "about": "These values are gathered from the members' own records, and the series may have further members that aren't given here. A pair of members is compared in the methods that have both. The methods disagree on it if two put it in opposite orders, each by more than any stated margin, and it's otherwise too close to tell if one is within that margin. Signs are counted likewise. A percentage is null where the mean size is within the margin. Agreement between methods doesn't show that they're right.", "quantities": [{"quantity": "the barrier from the lowest earlier minimum on the surface to the saddle, in eV", "methods_and_checks": [{"for": ["bare Al(111)", "bare Ge(100), with buckled dimers (p(2×2))", "bare Ir(111)", "bare Mo(110)", "bare Pt(111)", "bare Ru(0001)", "bare Ta(110)", "bare TiN(100)", "bare W(110)", "bare cubic TaN(100), distorted", "bare monoclinic HfO₂(-111)", "bare monoclinic ZrO₂(-111)", "bare wurtzite ZnO(10-10)", "bare α-Al₂O₃(0001)", "bare β-Si₃N₄(0001)"], "about": "Plane-wave PAW DFT on slabs in the DFT code, with no zero-point terms. A learned potential proposed the structures, r²SCAN+rVV10 converged them, and any other method is a single point on those. This sort of step hasn't been checked against measurements. Where 17 of our saddles' energies from the gas were set against experiments, mostly for small molecules on silicon and metals, r²SCAN+rVV10 was off by 0.38 eV on average (70% of their mean size), and too low in 16. On the same structures the error was 0.30 eV (55%) in rev-vdW-DF2, 0.28 eV (51%) in RPBE. RPBE has no dispersion term, so can put a state that dispersion binds, as it does a large adsorbed molecule, far too high. The methods' agreement is therefore also counted without it."}, {"for": ["bare Co(0001)", "bare Rh(111)"], "about": "Plane-wave PAW DFT on slabs in the DFT code, with no zero-point terms. A learned potential proposed the structures, r²SCAN+rVV10 converged them, and any other method is a single point on those. This sort of step hasn't been checked against measurements. Where 17 of our saddles' energies from the gas were set against experiments, mostly for small molecules on silicon and metals, r²SCAN+rVV10 was off by 0.38 eV on average (70% of their mean size), and too low in 16. On the same structures the error was 0.30 eV (55%) in rev-vdW-DF2, 0.28 eV (51%) in RPBE. The methods' agreement is therefore also counted without them."}], "members": [{"member": "bare Al(111)", "note": "Its own record lists a doubt. It counts from a metastable form of the surface, which other members may not.", "r²SCAN+rVV10": 0.08, "rev-vdW-DF2": 0.08, "RPBE": -0.01}, {"member": "bare Co(0001)", "r²SCAN+rVV10": 0.08, "rev-vdW-DF2": 0.11, "RPBE": -0.02}, {"member": "bare Ge(100), with buckled dimers (p(2×2))", "r²SCAN+rVV10": 0.6, "HSE06-D3(BJ)": 0.81, "rev-vdW-DF2": 0.53, "RPBE": 0.66}, {"member": "bare Ir(111)", "r²SCAN+rVV10": 0.25, "rev-vdW-DF2": 0.19, "RPBE": 0.07}, {"member": "bare Mo(110)", "r²SCAN+rVV10": 0.15, "rev-vdW-DF2": 0.13, "RPBE": 0.22}, {"member": "bare Pt(111)", "note": "Its own record lists a doubt.", "r²SCAN+rVV10": 0.81, "rev-vdW-DF2": 0.9, "RPBE": 1.13}, {"member": "bare Rh(111)", "note": "Its own record lists a doubt.", "r²SCAN+rVV10": 0.41, "rev-vdW-DF2": 0.44, "RPBE": 0.51}, {"member": "bare Ru(0001)", "r²SCAN+rVV10": 0.22, "rev-vdW-DF2": 0.14, "RPBE": -0.06}, {"member": "bare Ta(110)", "note": "Its own record lists a doubt. It counts from a metastable form of the surface, which other members may not. The program warned of one of its states in rev-vdW-DF2 and RPBE.", "r²SCAN+rVV10": 0.02, "rev-vdW-DF2": 0.21, "RPBE": 0.52}, {"member": "bare TiN(100)", "note": "Its own record lists a doubt. The program warned of one of its states in rev-vdW-DF2 and RPBE.", "r²SCAN+rVV10": 1.33, "rev-vdW-DF2": 1.28, "RPBE": 1.29}, {"member": "bare W(110)", "r²SCAN+rVV10": 0.25, "rev-vdW-DF2": 0.23, "RPBE": 0.31}, {"member": "bare cubic TaN(100), distorted", "note": "No path was found."}, {"member": "bare monoclinic HfO₂(-111)", "note": "Its own record lists a doubt. Its saddle is very loose, or another motion's.", "r²SCAN+rVV10": 0.28, "HSE06-D3(BJ)": 0.19, "rev-vdW-DF2": 0.14, "RPBE": -0.16, "ωB97M-V": 0.34}, {"member": "bare monoclinic ZrO₂(-111)", "r²SCAN+rVV10": 0.39, "HSE06-D3(BJ)": 0.5, "rev-vdW-DF2": 0.42, "RPBE": 0.61, "ωB97M-V": 0.4}, {"member": "bare wurtzite ZnO(10-10)", "note": "Its own record lists a doubt. ", "r²SCAN+rVV10": 0.61, "HSE06-D3(BJ)": 0.48, "rev-vdW-DF2": 0.54, "RPBE": 0.65, "ωB97M-V": 0.53}, {"member": "bare α-Al₂O₃(0001)", "note": "Its value was withheld."}, {"member": "bare β-Si₃N₄(0001)", "note": "Its value was withheld."}], "agreement": {"margin": 0.03, "rev-vdW-DF2 against r²SCAN+rVV10": {"on_each_member's_sign": {"agree": 13, "disagree": 0, "too_close_to_tell": 1}, "on_each_pair's_order": {"agree": 70, "disagree": 5, "too_close_to_tell": 16}, "mean_difference": -0.01, "mean_absolute_difference_as_percent_of_the_mean_size": 16.1, "mean_absolute_difference_in_changes_between_members_as_percent_of_their_mean_size": 24.3}, "HSE06-D3(BJ) against r²SCAN+rVV10": {"on_each_member's_sign": {"agree": 4, "disagree": 0}, "on_each_pair's_order": {"agree": 4, "disagree": 0, "too_close_to_tell": 2}, "mean_difference": 0.025, "mean_absolute_difference_as_percent_of_the_mean_size": 28.7, "mean_absolute_difference_in_changes_between_members_as_percent_of_their_mean_size": 101.7}, "ωB97M-V against r²SCAN+rVV10": {"on_each_member's_sign": {"agree": 3, "disagree": 0}, "on_each_pair's_order": {"agree": 3, "disagree": 0}, "mean_difference": -0.00333, "mean_absolute_difference_as_percent_of_the_mean_size": 11.7, "mean_absolute_difference_in_changes_between_members_as_percent_of_their_mean_size": 42.4}, "RPBE against r²SCAN+rVV10": {"on_each_member's_sign": {"agree": 9, "disagree": 2, "too_close_to_tell": 3}, "on_each_pair's_order": {"agree": 67, "disagree": 15, "too_close_to_tell": 9}, "mean_difference": 0.0171, "mean_absolute_difference_as_percent_of_the_mean_size": 45.6, "mean_absolute_difference_in_changes_between_members_as_percent_of_their_mean_size": 72.5}}}, {"quantity": "the largest rise on the whole way from the reactants to the products, any desorption included, in eV", "methods_and_checks": [{"for": ["bare Al(111)", "bare Ge(100), with buckled dimers (p(2×2))", "bare Ir(111)", "bare Mo(110)", "bare Pt(111)", "bare Ru(0001)", "bare Ta(110)", "bare TiN(100)", "bare W(110)", "bare cubic TaN(100), distorted", "bare monoclinic HfO₂(-111)", "bare monoclinic ZrO₂(-111)", "bare wurtzite ZnO(10-10)", "bare α-Al₂O₃(0001)", "bare β-Si₃N₄(0001)"], "about": "Plane-wave PAW DFT on slabs in the DFT code, with no zero-point terms. A learned potential proposed the structures, r²SCAN+rVV10 converged them, and any other method is a single point on those. This sort of step hasn't been checked against measurements. Where 17 of our saddles' energies from the gas were set against experiments, mostly for small molecules on silicon and metals, r²SCAN+rVV10 was off by 0.38 eV on average (70% of their mean size), and too low in 16. On the same structures the error was 0.30 eV (55%) in rev-vdW-DF2, 0.28 eV (51%) in RPBE. RPBE has no dispersion term, so can put a state that dispersion binds, as it does a large adsorbed molecule, far too high. The methods' agreement is therefore also counted without it."}, {"for": ["bare Co(0001)", "bare Rh(111)"], "about": "Plane-wave PAW DFT on slabs in the DFT code, with no zero-point terms. A learned potential proposed the structures, r²SCAN+rVV10 converged them, and any other method is a single point on those. This sort of step hasn't been checked against measurements. Where 17 of our saddles' energies from the gas were set against experiments, mostly for small molecules on silicon and metals, r²SCAN+rVV10 was off by 0.38 eV on average (70% of their mean size), and too low in 16. On the same structures the error was 0.30 eV (55%) in rev-vdW-DF2, 0.28 eV (51%) in RPBE. The methods' agreement is therefore also counted without them."}], "members": [{"member": "bare Al(111)", "note": "Its own record lists a doubt. It counts from a metastable form of the surface, which other members may not.", "r²SCAN+rVV10": 0.08, "rev-vdW-DF2": 0.08, "RPBE": -0.01}, {"member": "bare Co(0001)", "r²SCAN+rVV10": 0.08, "rev-vdW-DF2": 0.11, "RPBE": -0.02}, {"member": "bare Ge(100), with buckled dimers (p(2×2))", "r²SCAN+rVV10": 0.6, "HSE06-D3(BJ)": 0.81, "rev-vdW-DF2": 0.53, "RPBE": 0.66}, {"member": "bare Ir(111)", "r²SCAN+rVV10": 0.25, "rev-vdW-DF2": 0.19, "RPBE": 0.07}, {"member": "bare Mo(110)", "r²SCAN+rVV10": 0.15, "rev-vdW-DF2": 0.13, "RPBE": 0.22}, {"member": "bare Pt(111)", "note": "Its own record lists a doubt.", "r²SCAN+rVV10": 0.81, "rev-vdW-DF2": 0.9, "RPBE": 1.13}, {"member": "bare Rh(111)", "note": "Its own record lists a doubt.", "r²SCAN+rVV10": 0.41, "rev-vdW-DF2": 0.44, "RPBE": 0.51}, {"member": "bare Ru(0001)", "r²SCAN+rVV10": 0.22, "rev-vdW-DF2": 0.14, "RPBE": 0.0}, {"member": "bare Ta(110)", "note": "Its own record lists a doubt. It counts from a metastable form of the surface, which other members may not. The program warned of one of its states in rev-vdW-DF2 and RPBE.", "r²SCAN+rVV10": 0.02, "rev-vdW-DF2": 0.21, "RPBE": 0.52}, {"member": "bare TiN(100)", "note": "Its own record lists a doubt. The program warned of one of its states in rev-vdW-DF2 and RPBE.", "r²SCAN+rVV10": 1.33, "rev-vdW-DF2": 1.28, "RPBE": 1.29}, {"member": "bare W(110)", "r²SCAN+rVV10": 0.25, "rev-vdW-DF2": 0.23, "RPBE": 0.31}, {"member": "bare cubic TaN(100), distorted", "note": "No path was found."}, {"member": "bare monoclinic HfO₂(-111)", "note": "Its own record lists a doubt. Its saddle is very loose, or another motion's.", "r²SCAN+rVV10": 0.28, "HSE06-D3(BJ)": 0.19, "rev-vdW-DF2": 0.14, "RPBE": 0.0, "ωB97M-V": 0.34}, {"member": "bare monoclinic ZrO₂(-111)", "r²SCAN+rVV10": 0.39, "HSE06-D3(BJ)": 0.5, "rev-vdW-DF2": 0.42, "RPBE": 0.61, "ωB97M-V": 0.4}, {"member": "bare wurtzite ZnO(10-10)", "note": "Its own record lists a doubt. ", "r²SCAN+rVV10": 0.61, "HSE06-D3(BJ)": 0.48, "rev-vdW-DF2": 0.54, "RPBE": 0.65, "ωB97M-V": 0.53}, {"member": "bare α-Al₂O₃(0001)", "note": "Its value was withheld."}, {"member": "bare β-Si₃N₄(0001)", "note": "Its value was withheld."}], "agreement": {"margin": 0.03, "rev-vdW-DF2 against r²SCAN+rVV10": {"on_each_member's_sign": {"agree": 13, "disagree": 0, "too_close_to_tell": 1}, "on_each_pair's_order": {"agree": 70, "disagree": 5, "too_close_to_tell": 16}, "mean_difference": -0.01, "mean_absolute_difference_as_percent_of_the_mean_size": 16.1, "mean_absolute_difference_in_changes_between_members_as_percent_of_their_mean_size": 24.3}, "HSE06-D3(BJ) against r²SCAN+rVV10": {"on_each_member's_sign": {"agree": 4, "disagree": 0}, "on_each_pair's_order": {"agree": 4, "disagree": 0, "too_close_to_tell": 2}, "mean_difference": 0.025, "mean_absolute_difference_as_percent_of_the_mean_size": 28.7, "mean_absolute_difference_in_changes_between_members_as_percent_of_their_mean_size": 101.7}, "ωB97M-V against r²SCAN+rVV10": {"on_each_member's_sign": {"agree": 3, "disagree": 0}, "on_each_pair's_order": {"agree": 3, "disagree": 0}, "mean_difference": -0.00333, "mean_absolute_difference_as_percent_of_the_mean_size": 11.7, "mean_absolute_difference_in_changes_between_members_as_percent_of_their_mean_size": 42.4}, "RPBE against r²SCAN+rVV10": {"on_each_member's_sign": {"agree": 9, "disagree": 0, "too_close_to_tell": 5}, "on_each_pair's_order": {"agree": 67, "disagree": 10, "too_close_to_tell": 14}, "mean_difference": 0.0329, "mean_absolute_difference_as_percent_of_the_mean_size": 41.6, "mean_absolute_difference_in_changes_between_members_as_percent_of_their_mean_size": 64.6}}}, {"quantity": "the reaction energy, in eV"}]}